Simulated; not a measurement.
{"fragment": "cyclo[C(CCH3)CCHCHCH]", "formula": "C7H6", "face": "CoSi₂(111)", "about": "Part of a network of reactions for the thermal atomic layer deposition of CoSi2 on itself. The slab was cut from the crystal at rev-vdW-DF2's lattice (a = 5.349 Å), and is 10.7 Å thick, with its lowest 50% of atoms held and Si outermost. In rev-vdW-DF2 it had the lowest surface energy of 18 endings of 9 low-index faces that aren't polar, each in its smallest cell, at chemical potentials midway between those of the film's equilibria with its two neighbouring solids. In rev-vdW-DF2's tests of this slab with Cl, CO and an adatom, a finer k-mesh than the energies' moved an energy of adsorption by up to 0.02 eV (1.6%), a wider cell (where the site was the same) by 0.01 eV (1.2%), and more held layers by 0.09 eV (7.5%), where the percentages are of those energies' mean size.", "method": "Plane-wave PAW DFT. rev-vdW-DF2 made the structures and vibrations, from starts that learned potentials proposed, and r²SCAN+rVV10, optB88-vdW and RPBE are single points on those structures. optB88-vdW is close kin to rev-vdW-DF2, so their agreement shows little, and RPBE has no dispersion, so it binds large fragments too weakly. A star marks what is adsorbed. Each fragment is alone in its cell on a clean face, where a film that grows is crowded and rough. Energies are electronic, with no zero-point energy unless they say so. The slab is Co36Si72, with its lowest 54 atoms held, in a cell of 1.12 nm² by 27.5 Å, with a dipole correction. Its k-mesh is 2×2 shifted for structures and 3×3 shifted for energies, which are extrapolated from a Gaussian smearing of 0.2 eV. Each energy had a search for lower electronic states. rev-vdW-DF2's also tested for a magnet, and the other methods have spin only where it found one. Free molecules and solids were relaxed in rev-vdW-DF2 too, in cells and meshes of their own, and each method has one cutoff for them and the slab. Atoms count as bonded within 1.22 times the sum of their covalent radii plus 0.1 Å, and hollows of different stacking aren't told apart. Wavenumbers are with the slab held still, so by the reduced mass the stretch of a bond to one of its atoms is too low, by up to about half where that atom is much the lighter.", "search": "The learned potential PET-MAD relaxed 112 starts, which were made by docking it at random sites. It then tried 96 changes to the lowest. Another learned potential relaxed 144 more starts. DFT relaxed 5 of the proposed structures.", "known_errors": ["Against 9 binding energies of H, O and small molecules on Ru, Rh and Ir, derived from measurements, the mean absolute error was 0.33 eV (29% of the mean size) in rev-vdW-DF2, 0.49 (43%) in r²SCAN+rVV10, 0.33 (29%) in optB88-vdW and 0.29 (25%) in RPBE. In rev-vdW-DF2, all of them were too strong. RPBE's error is mostly that of NH₃ and two alkanes, which it binds too weakly or not at all. In rev-vdW-DF2, 7 differences between them of over 0.2 eV (0.61 on average) were 25% off, and 100% had the right sign. So rev-vdW-DF2 missed our pass mark (0.2 eV and 25%, with differences under 50% off and 85% right in sign). Trends between faces are barely tested. No measured case had a halogen, a precursor or a large ligand, or was on Mo or a compound.", "A random 75 early fragments were searched again, about three times as hard and from another seed. In rev-vdW-DF2 that found a state over 0.1 eV lower (3% of a mean formation energy) in 6 of them, by at most 0.8 eV. The larger ones among them had had about 50 to 65 starts on PET-MAD, where later ones have 112."], "first_starts_that_became_something_else_on_PET-MAD": {"cyclo[C(CH3)CCHCHCHC]*": 1, "CH3CCCCHCHCH*": 1}, "formation_energy_eV": {"reaction": "7 CH4(g) → cyclo[C(CCH3)CCHCHCH]* + 11 H2(g)", "rev-vdW-DF2": 7.63, "r²SCAN+rVV10": 8.55, "optB88-vdW": 7.65, "RPBE": 9.73, "range": "2.10 eV, 25% of their mean size (0.92 eV without RPBE)", "signs": "agree"}, "in_rev-vdW-DF2": {"bonded": "C to 1 Co and 1 Si (×2); C to 1 Si", "bonds_to_the_slab_Å": {"C5–Si(s)": [1.9], "C5–Co(s)": [2.12], "C6–Si(s)": [2.23], "C7–Si(s)": [1.88], "C7–Co(s)": [2.12]}, "own_bonds_Å": {"C1–C5": 1.52, "C5–C6": 1.5, "C6–C7": 1.51, "C7–C8": 1.44, "C8–C10": 1.4, "C6–C12": 1.43, "C10–C12": 1.4}, "bader_charge_e": -1.74, "bader_charges_e": {"C1": 0.03, "C5": -0.75, "C6": -0.24, "C7": -0.78, "C8": -0.06, "C10": -0.03, "C12": -0.04}, "work_function_eV": {"clean": 5.15, "with_it": 4.56}, "d_band_centre_of_the_bonded_atoms_when_clean_eV": -1.26, "largest_move_of_a_slab_atom_Å": 0.19, "wavenumbers_cm-1": "78 125 161 202 246 280 281 313 344 420 479 578 586 693 737 804 816 887 917 984 1010 1052 1067 1084 1131 1170 1203 1314 1350 1401 1421 1427 1439 2896 2947 2986 3095 3124 3140", "poses_and_their_eV_above_it_on_the_structures_mesh": [["C to 1 Co and 1 Si (×2); C to 1 Si", 0.0], ["C to 1 Si; C to 1 Co and 1 Si", 0.02], ["C to 1 Co and 1 Si (×2); C to 1 Co; C to 1 Si", 0.1]], "structure_Å": "C1 0.00 0.00 2.35; H2 -0.99 0.36 2.04; H3 -0.08 -1.08 2.57; H4 0.26 0.51 3.30; C5 1.05 0.30 1.29; C6 2.43 -0.09 1.71; C7 3.79 0.39 1.24; C8 4.74 -0.15 2.18; H9 5.80 0.08 2.15; C10 4.08 -0.90 3.15; H11 4.55 -1.46 3.96; C12 2.70 -0.87 2.89; H13 1.94 -1.38 3.47; Co(s) 0.56 -0.50 -0.62; Si(s) 0.66 1.76 0.14; Si(s) 2.40 -1.60 0.07; Co(s) 4.28 -0.49 -0.62; Si(s) 4.21 1.79 0.06"}, "run_times": ["a search for a fragment's poses with the learned potential PET-MAD (121 atoms): 1,405 s on 16 vCPUs (Intel Xeon).", "relaxations with a learned potential, and not DFT (121 atoms): 26 s on one shared H100.", "rev-vdW-DF2 relaxation of a slab, 6 runs (108 to 121 atoms): 32 to 344 s each on 16 vCPUs (AMD EPYC, Intel Xeon).", "rev-vdW-DF2 single point on a slab, with a search for lower electronic states, 4 runs (108 to 121 atoms): 19 to 839 s each on 16 vCPUs (AMD EPYC, Intel Xeon).", "r²SCAN+rVV10 single point on a slab, with a search for lower electronic states, 2 runs (108 to 121 atoms): 115 to 142 s each on 16 vCPUs (AMD EPYC).", "optB88-vdW single point on a slab, with a search for lower electronic states, 2 runs (108 to 121 atoms): 45 to 58 s each on 16 vCPUs (AMD EPYC).", "RPBE single point on a slab, with a search for lower electronic states, 2 runs (108 to 121 atoms): 34 to 40 s each on 16 vCPUs (AMD EPYC).", "rev-vdW-DF2 force constants of an adsorbate by finite differences in the DFT code, 3 runs (121 atoms): 373 to 1,084 s each on 16 vCPUs (AMD EPYC, Intel Xeon)."]}